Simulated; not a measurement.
{"formula": "Hf2IrGa2", "space_group": "P4/mnc", "property": "electric field gradients and quadrupole couplings", "method": {"name": "r²SCAN", "program": "dft", "known_error": "These runs use's own PAW data, which differ from the ground state's."}, "notes": ["The gradients are for atoms at rest. Vzz is the tensor's principal value of largest size. A coupling is the size of eQVzz/h, for the isotope's tabulated quadrupole moment Q (Stone, IAEA, INDC(NDS)-0833, 2021).", "Spin–orbit coupling is left out, which can move the gradients at and beside Hf and Ir. In our tests it moved some heavy elements' by next to nothing, and Bi's in Bi₂Se₃ by over half."], "caution": "Some of these results are doubtful; see the notes after them.", "structure": {"cell": {"a": 6.567, "c": 7.92}, "sites": [["Hf", "8h", 0.1702, 0.3258, 0], ["Ir", "4e", 0, 0, 0.2972], ["Ga", "8g", 0.1333, 0.6333, 0.25]], "relaxed_in": "r²SCAN", "starting_structure": "a calculated one from the Alexandria database"}, "values": {"sites": {"Hf": {"Vzz_1e21_V_per_m2": -17.8, "asymmetry": 0.32, "isotope": "177Hf", "quadrupole_coupling_size_MHz": 1453, "highest_NQR_line_MHz": 308}, "Ir": {"Vzz_1e21_V_per_m2": 5.31, "asymmetry": 0.0, "Vzz_axis": "along c", "isotope": "191Ir", "quadrupole_coupling_size_MHz": 105, "highest_NQR_line_MHz": 52.4}, "Ga": {"Vzz_1e21_V_per_m2": 1.79, "asymmetry": 0.62, "isotope": "69Ga", "quadrupole_coupling_size_MHz": 7.41, "highest_NQR_line_MHz": 3.94}}}, "ground_state": {"method": "r²SCAN", "program": "dft", "energy_above_hull_meV_per_atom": 19, "magnetic_order": "none"}, "notes_on_the_results": {"notes": ["By Löwdin's projections in the DFT code, Ir's d orbitals hold 7.93 electrons, and dxy + dx²−y² − (dxz + dyz)/2 − dz² is −0.12, with z along the axis of Vzz. These counts move charge from anions to cations, so they compare only between sites with like neighbours, and to about 0.03 electron. A positive imbalance makes Vzz more positive, but uneven p orbitals, which aren't counted, often outweigh it.", "The gradient at Ir is less sure than the known error says.", "At Hf and Ga, a coarser mesh of k-points may change the gradient by up to a quarter, or by 0.04 × 10²¹ V/m² where it is small."]}, "run_times": {"this_property": ["r²SCAN single point with electric field gradients (20 atoms, 588 k-points): 3.9 min on 4 vCPUs (Intel Xeon).", "r²SCAN single point with electric field gradients on a coarser k-mesh as a check (20 atoms, 256 k-points): 58 s on 4 vCPUs (Intel Xeon).", "r²SCAN single point (20 atoms, 256 k-points): 23 s on 16 vCPUs (AMD EPYC).", "Together these used 25 vCPU-minutes."]}}